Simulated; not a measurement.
{"formula": "La2W2O9", "space_group": "P-1", "property": "electronic permittivity and Born charges", "method": {"name": "HSE06 perturbation theory, with the ions held, on the structure from r²SCAN", "program": "dft", "known_error": "In our tests of HSE06 on 19 crystals without moments, the electronic permittivity was typically 2% from the measured one, and at worst 35% too low."}, "notes": ["The indices and the reflectance, at normal incidence, hold well below the gap and above the vibrations, and the polarisability is by Clausius and Mossotti's relation. A single permittivity is a mean over directions, and the single index and the reflectance follow from the mean electronic permittivity. The principal indices are listed lowest first, and the birefringence is their spread.", "Tensors have x along a and y in the plane of a and b, and a Born tensor is that of the atom at its site's listed position, with a row for each direction of the field. An element's sites are numbered in the structure's order.", "The structure's stability wasn't tested in HSE06.", "The values leave out spin–orbit coupling.", "The remaining notes are on the crystal's structure and ground state.", "In a wide-gap oxide of Ti, V, Nb, Ta, Mo or W, the gap in r²SCAN is typically 0 to 15% below the measured edge of absorption, by our tests."], "values": {"electronic_permittivity": 4.26, "refractive_index": 2.06, "principal_refractive_indices": [1.988, 2.061, 2.142], "birefringence": 0.153, "reflectance_below_the_gap": 0.121, "electronic_polarisability_Å3_per_formula_unit": 21.8, "electronic_permittivity_tensor": [[4.12, -0.26, 0.03], [-0.26, 4.43, 0.07], [0.03, 0.07, 4.24]], "born_charges_e": [{"site": "La1", "mean": 4.61, "tensor": [[4.86, -0.45, 0.08], [0.09, 4.58, -0.14], [-0.45, -0.05, 4.4]]}, {"site": "La2", "mean": 4.5, "tensor": [[4.43, 0.3, 0], [0.19, 4.29, 0.15], [0.53, 0.03, 4.77]]}, {"site": "W1", "mean": 6.2, "tensor": [[5.6, -0.51, 0.3], [-1.17, 6.6, 0.33], [-0.42, 0.2, 6.38]]}, {"site": "W2", "mean": 6.04, "tensor": [[5.41, -1.67, -0.28], [-1.52, 7.14, 0.29], [0.3, 0.43, 5.57]]}, {"site": "O1", "mean": -2.3, "tensor": [[-3.33, 1.34, -0.25], [1.22, -2.52, 0.21], [-0.08, 0.08, -1.04]]}, {"site": "O2", "mean": -2.2, "tensor": [[-1.55, -0.37, 0.59], [-0.32, -1.6, 0.87], [0.53, 1.01, -3.47]]}, {"site": "O3", "mean": -2.19, "tensor": [[-2.91, 0.1, -1.14], [0.14, -1.47, -0.49], [-1.3, -0.4, -2.19]]}, {"site": "O4", "mean": -2.65, "tensor": [[-2.33, 0.9, 0.34], [0.87, -3.15, -0.39], [0.2, -0.3, -2.46]]}, {"site": "O5", "mean": -2.24, "tensor": [[-1.15, -0.18, -0.1], [-0.04, -2.65, -1.39], [0.13, -1.45, -2.92]]}, {"site": "O6", "mean": -2.57, "tensor": [[-2.15, -0.35, -0.37], [-0.33, -2.75, -0.36], [-0.47, -0.33, -2.8]]}, {"site": "O7", "mean": -2.36, "tensor": [[-1.3, 0.22, -0.1], [0.24, -1.83, 1.05], [0.09, 1.04, -3.95]]}, {"site": "O8", "mean": -2.06, "tensor": [[-2.59, -0.82, 0.56], [-0.93, -2.61, 0.38], [0.59, 0.36, -0.98]]}, {"site": "O9", "mean": -2.78, "tensor": [[-3.0, 1.48, 0.35], [1.56, -4.04, -0.5], [0.33, -0.64, -1.31]]}]}, "structure": {"cell": {"a": 7.048, "b": 7.291, "c": 7.305, "alpha": 70.41, "beta": 83.42, "gamma": 84.98}, "sites": [["La", "2i", 0.124, 0.4123, 0.2708], ["La", "2i", 0.3427, 0.8486, 0.7419], ["W", "2i", 0.222, 0.9384, 0.2711], ["W", "2i", 0.3435, 0.3543, 0.7972], ["O", "2i", 0.0091, 0.0956, 0.2287], ["O", "2i", 0.1582, 0.7458, 0.4908], ["O", "2i", 0.1545, 0.3539, 0.6502], ["O", "2i", 0.1818, 0.5282, 0.9039], ["O", "2i", 0.2275, 0.818, 0.0887], ["O", "2i", 0.3127, 0.0899, 0.4167], ["O", "2i", 0.3565, 0.1971, 0.0545], ["O", "2i", 0.4787, 0.4649, 0.2919], ["O", "2i", 0.4873, 0.1543, 0.7233]], "relaxed_in": "r²SCAN", "starting_structure": "a measured one from the Crystallography Open Database"}, "ground_state": {"method": "r²SCAN", "program": "dft", "energy_above_hull_meV_per_atom": 0, "magnetic_order": "none"}, "notes_on_the_results": {"notes": ["The field's k-mesh was a little too coarse. So the response is corrected by two thirds of the change that r²SCAN shows from that mesh to a converged one, since HSE06's electronic permittivity changed by about that share in our tests. Uncorrected, its mean is 4.21."]}, "run_times": {"this_property": ["HSE06 single point (26 atoms, 8 k-points): 52 s on 16 vCPUs (AMD EPYC).", "HSE06 DFPT permittivity and Born charges with their ground state (26 atoms, 8 k-points): 6.9 min on 16 vCPUs (AMD EPYC).", "r²SCAN DFPT permittivity and Born charges with their ground state, 2 runs (26 atoms): 41 s (8 k-points) and 3.5 min (36 k-points, 4×4×4 k-mesh for the field's response in a reduced basis) on 16 vCPUs (AMD EPYC).", "Together these used 3.2 vCPU-hours."]}}